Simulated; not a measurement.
{"formula": "Cs3SbO4", "space_group": "Pnma", "property": "electric field gradients and quadrupole couplings", "method": {"name": "r²SCAN+rVV10", "program": "dft", "known_error": "In our tests on 74 crystals, 83 quadrupole couplings of various elements lay typically 10% from the measured ones, and within 25% four times in five, though small ones can be far off."}, "notes": ["The gradients are for atoms at rest. Vzz is the tensor's principal value of largest size. A coupling is the size of eQVzz/h, for the isotope's tabulated quadrupole moment Q (Stone, IAEA, INDC(NDS)-0833, 2021). A site's number counts its element's sites in the structure's order.", "Spin–orbit coupling is left out, which can move the gradients at and beside Sb. In our tests it moved some heavy elements' by next to nothing, and Bi's in Bi₂Se₃ by over half.", "The remaining notes are on the crystal's structure and ground state.", "The gap in r²SCAN+rVV10 is typically 20 to 30% too narrow, by our tests."], "caution": "Some of these results are doubtful; see the notes after them.", "values": {"sites": {"Cs1": {"Vzz_1e21_V_per_m2": 11.6, "asymmetry": 0.07, "isotope": "133Cs", "quadrupole_coupling_size_MHz": 0.966, "highest_NQR_line_MHz": 0.207}, "Cs2": {"Vzz_1e21_V_per_m2": 3.59, "asymmetry": 0.87, "isotope": "133Cs", "quadrupole_coupling_size_MHz": 0.298, "highest_NQR_line_MHz": 0.059}, "Sb": {"Vzz_1e21_V_per_m2": -1.66, "asymmetry": 0.67, "Vzz_axis": "along b", "isotope": "121Sb", "quadrupole_coupling_size_MHz": 21.8, "highest_NQR_line_MHz": 6.1}, "O1": {"Vzz_1e21_V_per_m2": 10.8, "asymmetry": 0.03, "isotope": "17O", "quadrupole_coupling_size_MHz": 6.69, "highest_NQR_line_MHz": 2.01}, "O2": {"Vzz_1e21_V_per_m2": 10.7, "asymmetry": 0.03, "isotope": "17O", "quadrupole_coupling_size_MHz": 6.65, "highest_NQR_line_MHz": 1.99}, "O3": {"Vzz_1e21_V_per_m2": 10.9, "asymmetry": 0.02, "isotope": "17O", "quadrupole_coupling_size_MHz": 6.76, "highest_NQR_line_MHz": 2.03}}}, "structure": {"cell": {"a": 12.77, "b": 9.143, "c": 6.795}, "sites": [["Cs", "4c", 0.0759, 0.25, 0.1497], ["Cs", "8d", 0.1468, 0.0057, 0.7], ["Sb", "4c", 0.3883, 0.25, 0.7735], ["O", "4c", 0.0054, 0.25, 0.5562], ["O", "4c", 0.2663, 0.25, 0.9309], ["O", "8d", 0.1102, 0.5798, 0.1173]], "relaxed_in": "r²SCAN+rVV10", "starting_structure": "a calculated one from the Materials Project"}, "ground_state": {"method": "r²SCAN+rVV10", "program": "dft", "energy_above_hull_meV_per_atom": 0, "magnetic_order": "none"}, "notes_on_the_results": {"notes": ["By Löwdin's projections, Sb's p orbital along the axis of Vzz holds 0.63 electrons, and the two across it 0.63 each on average. These counts move charge from anions to cations, so they compare only between sites with like neighbours, and to about 0.03 electron. In our tests an imbalance of under 0.2 electron followed the gradient poorly.", "Where the asymmetry is near 1, Vzz's sign and axis say little."]}, "run_times": {"this_property": ["r²SCAN+rVV10 single point with electric field gradients (32 atoms, 48 k-points): 28 s on 16 vCPUs (AMD EPYC).", "r²SCAN+rVV10 single point (32 atoms, 48 k-points): 29 s on 16 vCPUs (AMD EPYC).", "Together these used 15 vCPU-minutes."]}}